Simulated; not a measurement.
{"property": "adsorption energy", "adsorbate": "EtOH", "adsorbate_name": "ethanol", "adsorbate_formula": "C2H6O", "surface": "α-quartz SiO₂(0001) with 9.7 geminal silanols per nm²", "series": ["Adsorption of water and the alcohols, ROH, on α-quartz SiO₂(0001) with 9.7 geminal silanols per nm², changing the group R", "Adsorption of ethyl compounds, EtX, on α-quartz SiO₂(0001) with 9.7 geminal silanols per nm², changing the head group X", "Adsorption of EtOH on hydroxylated SiO₂, changing its form and face", "Adsorption of EtOH on α-quartz SiO₂(0001), changing how the surface is ended"], "definition": "The energy of the slab with one adsorbate, less those of the relaxed clean slab and the free adsorbate, so that a negative one means binding. It has no zero-point, thermal or spin–orbit term.", "method": "Plane-wave PAW DFT, with a dipole correction and Gaussian smearing of 0.01 eV, extrapolated to none. r²SCAN+rVV10 relaxed the slabs at a cutoff of 570 eV with the Γ point. rev-vdW-DF2, RPBE-D3, HSE06-D3 and ωB97M-V are self-consistent single points on those structures, at 510 eV (570 for ωB97M-V). D3 is the dftd3 library's, with zero damping for RPBE and Becke–Johnson damping for HSE06. The free adsorbate is in a box, at Γ, relaxed from a conformer that the learned potential OrbMol chose. The DFT code's cutoffs are the middle of a smooth edge, and its single points have its search for lower electronic states. The slab's runs have no spin, and that with the adsorbate was tested for a magnetic state.", "slab": "The slab was cut from the bulk crystal, with five planes of Si. Its lowest layers are held at the bulk's places, and their cut bonds are capped with OH. Its top was annealed with the learned potential PET-MAD-S 1.6, and r²SCAN+rVV10 then chose among several forms. Its cell has 35 Si, 84 O and 28 H, and one adsorbate on one side, which is 0.70 per nm².", "search": "The learned potential PET-MAD with D3 proposed poses from 80 starts and 48 further moves. DFT took a few steps in 10 trials, and went on to relax 4. The search was for the whole molecule, and didn't look for its reactions, whose products may lie much lower. Starts were put in contact, so a barrier may lie between the gas and a structure here.", "known_errors": "Against 14 measured energies of small molecules on hydroxylated silica, r²SCAN+rVV10 failed our check. It missed them by 0.51 eV on average (95% of their mean), mostly binding too strongly, and changes between like cases by 0.30 eV (326%). The other methods' errors in the energies were 83% in rev-vdW-DF2, 78% in RPBE-D3, 101% in HSE06-D3 and 93% in ωB97M-V. All but one of those cases set a powder against the best site of a small patch of glass, which has deep hollows and strained Si. They leave out additions across a Si–O bond, by a rule made after the first results. On quartz, the one crystal, r²SCAN+rVV10's error was 5%. In 76 adsorptions of molecules on silicon and, less often, its oxide and nitride, mostly weak ones, the mean differences from our values corrected to CCSD(T) were 8% (0.05 eV) for r²SCAN+rVV10, 10% for rev-vdW-DF2, 12% for ωB97M-V, 15% for RPBE-D3 and 17% for HSE06-D3. In 70 random cases, two searches that were at least as thorough as this one differed by over 0.05 eV in five (by up to 1.2 eV, or about 50%), and in a sixth only one of them found a minimum with the molecule whole. So a lower structure is missed in a few per cent or more. In 25 cases, 1.3 to 2 times the area moved the energy by 0.02 eV on average (1%), and 0.19 at most. In 27 cases on nine crystalline faces, a slab half as thick again moved it by 0.01 eV on average (1%) and 0.08 at most, but on rutile TiO₂(110) the thickness moved it by up to 0.3 eV (12%).", "adsorption_energy_eV": {"r²SCAN+rVV10": -0.7, "rev-vdW-DF2": -0.66, "RPBE-D3": -0.55, "HSE06-D3": -0.68, "ωB97M-V": -0.61}, "agreement": "The 5 functionals agree on the sign. They span 0.15 eV, or 21% of r²SCAN+rVV10's value.", "log10_of_the_desorption_rate_per_s": {"about": "Only an estimate, which takes the binding energy for the barrier. Its prefactor of 1e16 per second is assumed, and could be off by two or three powers of ten. Each 0.1 eV of error in the energy is about another, and r²SCAN+rVV10 mostly binds too strongly, so the true rate is probably higher, and may lie outside the range. A reaction may come first.", "150 °C": {"r²SCAN+rVV10": 8, "range_over_the_functionals": [8, 9]}, "300 °C": {"r²SCAN+rVV10": 10, "range_over_the_functionals": [10, 11]}}, "in_r²SCAN+rVV10": {"geometry": {"about": "A bond here is a distance within 0.4 Å of the sum of two covalent radii, or 0.3 Å with H.", "binding": "No atom of it is within bonding distance of the surface. It donates 1 hydrogen bond and accepts 1 hydrogen bond.", "hydrogen_bonds_ang": [{"surface O–H···O": 1.55}, {"adsorbate O–H···O": 1.79}], "height_of_its_lowest_O_over_the_outermost_O_ang": 1.89, "its_most_changed_bonds_free_and_adsorbed_ang": {"O–H": [[0.96, 0.977]], "C–O": [[1.426, 1.438]]}, "largest_move_in_the_slab_but_for_H_ang": {"O": 0.37}, "shortest_distance_to_its_periodic_images_ang": 9.6}, "parts_of_the_energy_eV": {"straining_the_slab": 0.3, "straining_the_adsorbate": 0.01, "joining_the_two_in_those_shapes": -1.01}, "rVV10's_term_within_the_whole_eV": -0.18, "bader_charges_e": {"net_on_the_adsorbate's_atoms": 0.04, "at_its_closest_bonds_before_and_after": {"surface H (which had bonds to 1 O)": [0.64, 0.66], "adsorbate O (which had bonds to 1 C and 1 H)": [-1.11, -1.16], "adsorbate H (which had bonds to 1 O)": [0.56, 0.62], "surface O (which had bonds to 1 H and 1 Si)": [-1.5, -1.5]}}, "dipole_of_the_free_adsorbate_debye": 1.54, "shift_of_the_vacuum_level_on_adsorption_eV": -0.17, "other_relaxed_structures": [{"binding": "No atom of it is within bonding distance of the surface. It accepts 1 hydrogen bond.", "energy_from_the_same_zero_eV": -0.43}], "structure": {"about": "In Å, from the slab's nearest atom, with z along the outward normal.", "cell_ang": [[12.878, 0.0, 0.0], [-6.439, 11.153, 0.0], [0.0, 0.0, 30.0]], "adsorbate": ["C 0.40 -2.08 2.13", "C -0.80 -1.97 1.23", "O -1.06 -0.57 0.97", "H 0.22 -1.57 3.08", "H 1.28 -1.63 1.65", "H 0.63 -3.12 2.33", "H -0.63 -2.49 0.28", "H -1.69 -2.41 1.70", "H -1.84 -0.50 0.40"], "nearest_atoms_of_the_slab": ["H 0.00 0.00 0.00", "O -2.95 -0.34 -1.00", "H -3.32 -1.24 -1.05", "O 0.65 0.36 -0.69", "H 1.63 -2.80 -0.95", "O -1.20 -2.91 -2.27", "H 0.29 -4.71 -0.84", "O 2.05 -1.92 -1.09", "O 1.25 -4.52 -0.81", "O -3.42 -2.98 -0.84", "Si -2.44 -3.85 -1.82", "Si -3.45 0.97 -1.81", "O -1.70 -5.08 -1.09", "Si 1.35 -0.63 -1.77", "O -2.12 1.76 -2.28", "H 4.00 -1.56 -0.80", "H 0.82 2.00 -0.86", "O -4.33 1.96 -0.86", "O 0.32 -0.96 -2.99", "H -4.37 -3.22 -0.86", "Si -0.71 -2.06 -3.56"]}}, "orbital_levels_from_the_vacuum_eV": {"about": "A thin slab's edges differ from a thick crystal's, and may be those of either face. An empty level within 1.2 eV of the vacuum is left out.", "r²SCAN+rVV10": {"clean_slab_over_the_whole_zone": {"highest_filled": -8.37, "lowest_empty": -1.91}, "free_adsorbate": {"highest_filled": -6.51}, "with_the_adsorbate_on_the_mesh": {"highest_filled": -7.31, "lowest_empty": -1.73, "shares_of_those_on_the_adsorbate": [0.87, 0.01]}}, "HSE06": {"clean_slab_over_the_whole_zone": {"highest_filled": -9.29, "lowest_empty": -1.64}, "free_adsorbate": {"highest_filled": -7.46}, "with_the_adsorbate_on_the_mesh": {"highest_filled": -8.19, "lowest_empty": -1.47, "shares_of_those_on_the_adsorbate": [0.87, 0.02]}}}, "runs_below": "They are those on the slab with its adsorbate, and any that ran out of memory. The references' had like inputs, and are left out with their warnings. The first steps were stopped after six on purpose, which the DFT code can call a failure.", "run_times": ["search for poses with the learned potential PET-MAD-S 1.6.0 and D3 (156 atoms): 2,483 s on 16 vCPUs (AMD EPYC).", "r²SCAN+rVV10 first steps from several poses in the DFT code, 3 runs (156 atoms): 197 to 413 s each on 8 vCPUs (AMD EPYC).", "r²SCAN+rVV10 relaxation, 4 runs (156 atoms): 142 to 348 s each on 8 vCPUs (AMD EPYC).", "r²SCAN+rVV10 single point, 3 runs (156 atoms): 134 to 236 s each on 8 vCPUs (AMD EPYC).", "rev-vdW-DF2 and RPBE single points (156 atoms): 51 s on 8 vCPUs (AMD EPYC).", "HSE06 single point (156 atoms): 14 s on one H200.", "ωB97M-V single point (156 atoms): 18 s on one H200."]}